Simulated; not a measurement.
{"formula": "ScAu2Zn2", "space_group": "I4/mmm", "property": "plasma frequency and Fermi velocity", "method": {"name": "r²SCAN", "program": "The DFT code and BoltzTraP2 26.3.1", "known_error": "In our tests on 28 metals, its plasma frequencies missed the measured ones by 13% in the median and were mostly too high, most of all in the magnets Fe and FeSn, at 1.7 and 2.6 times the measured."}, "notes": ["BoltzTraP2 interpolated the bands from 212 irreducible k-points. The sums over the Fermi surface are at 300 K, without spin–orbit coupling. The plasma frequency is Drude's, unscreened. All electrons are taken to have one mean free path λ, which isn't calculated. Correlations that make electrons heavier are left out."], "values": {"plasma_frequency_eV": 6.31, "rms_fermi_velocity_1e5_m_per_s": 8.52, "resistivity_times_mean_free_path_1e-16_ohm_m2": 11.1, "lowest_plasma_frequency_eV": 5.08, "highest_plasma_frequency_eV": 6.85, "resistivity_times_mean_free_path_along_best_axis_1e-16_ohm_m2": 9.51, "resistivity_times_mean_free_path_along_worst_axis_1e-16_ohm_m2": 16.7}, "structure": {"cell": {"a": 3.688, "c": 13.05}, "sites": [["Sc", "2a", 0, 0, 0], ["Au", "4e", 0, 0, 0.3959], ["Zn", "4d", 0, 0.5, 0.25]], "relaxed_in": "r²SCAN", "starting_structure": "a calculated one from the Open Quantum Materials Database"}, "ground_state": {"method": "r²SCAN", "program": "dft", "energy_above_hull_meV_per_atom": 52, "magnetic_order": "none"}, "notes_on_the_results": {"notes": ["The plasma frequency is 6.85 eV in the ab plane and 5.08 along c, with a root mean square of 6.31. On their own k-mesh, these sums have 0.37 states per eV and atom at the Fermi level.", "The resistivity times λ is 9.51 × 10⁻¹⁶ Ω m² in the ab plane and 16.7 along c, with a harmonic mean of 11.1."]}, "run_times": {"this_property": ["r²SCAN single point with band energies, 3 runs (5 atoms, 512 k-points): from 10 s (bands at 87 k-points) to 21 s (bands at 320 k-points) on 4 vCPUs (Intel Xeon), summing to 45 s.", "BoltzTraP2, band interpolation and Boltzmann transport, 2 runs (5 atoms, 5 bands): 15 s (87 irreducible k-points) and 16 s (212 irreducible k-points) on 4 vCPUs (AMD EPYC).", "Together these used 5.1 vCPU-minutes."]}}